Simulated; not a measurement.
{"formula": "Pd5Te8Se2", "space_group": "Cm", "property": "plasma frequency and Fermi velocity", "method": {"name": "r²SCAN+rVV10", "program": "The DFT code and BoltzTraP2 26.3.1", "known_error": "In our tests on 28 metals, its plasma frequencies missed the measured ones by 13% in the median and were mostly too high, most of all in the magnets Fe and FeSn, at 1.7 and 2.6 times the measured."}, "notes": ["BoltzTraP2 interpolated the bands from 10754 irreducible k-points. The sums over the Fermi surface are at 300 K, without spin–orbit coupling. The plasma frequency is Drude's, unscreened. All electrons are taken to have one mean free path λ, which isn't calculated. Correlations that make electrons heavier are left out."], "values": {"plasma_frequency_eV": 4.41, "rms_fermi_velocity_1e5_m_per_s": 6.31, "resistivity_times_mean_free_path_1e-16_ohm_m2": 17.3, "lowest_plasma_frequency_eV": 4.03, "highest_plasma_frequency_eV": 4.75, "resistivity_times_mean_free_path_along_best_axis_1e-16_ohm_m2": 15.6, "resistivity_times_mean_free_path_along_worst_axis_1e-16_ohm_m2": 19.8}, "structure": {"cell": {"a": 34.579, "b": 3.996, "c": 5.109, "beta": 89.47}, "sites": [["Pd", "2a", 0, 0, 0], ["Pd", "2a", 0.1927, 0, 0.0252], ["Pd", "2a", 0.3973, 0, 0.0131], ["Pd", "2a", 0.597, 0, 0.006], ["Pd", "2a", 0.7945, 0, 0.0235], ["Te", "2a", 0.1292, 0, 0.7317], ["Te", "2a", 0.2595, 0, 0.2956], ["Te", "2a", 0.3297, 0, 0.7526], ["Te", "2a", 0.4653, 0, 0.2712], ["Te", "2a", 0.5327, 0, 0.7236], ["Te", "2a", 0.7275, 0, 0.7607], ["Te", "2a", 0.8622, 0, 0.2842], ["Te", "2a", 0.9323, 0, 0.7443], ["Se", "2a", 0.0645, 0, 0.249], ["Se", "2a", 0.66, 0, 0.2676]], "relaxed_in": "r²SCAN+rVV10", "starting_structure": "a calculated one from the Materials Project"}, "ground_state": {"method": "r²SCAN+rVV10", "program": "dft", "energy_above_hull_meV_per_atom": 5, "magnetic_order": "none"}, "notes_on_the_results": {"notes": ["The plasma frequency is 4.75 eV along b, 4.43 at 10° from the normal to the bc plane and 4.03 at 10° from c, with a root mean square of 4.41. On their own k-mesh, these sums have 0.44 states per eV and atom at the Fermi level.", "The resistivity times λ is 15.6 × 10⁻¹⁶ Ω m² along b, 17.1 at 8° from the normal to the bc plane and 19.8 at 8° from c, with a harmonic mean of 17.3."]}, "run_times": {"this_property": ["r²SCAN+rVV10 single point with band energies, 28 runs (15 atoms, 140 k-points): from 35 s (bands at 182 k-points) to 3.6 min (bands at 827 k-points) on 16 vCPUs, summing to 58 min.", "BoltzTraP2, band interpolation and Boltzmann transport, 4 runs (15 atoms): from 3 s (10 bands, 73 irreducible k-points) to 11 s (11 bands, 1,352 irreducible k-points) on 4 vCPUs (Intel Xeon), summing to 25 s.", "BoltzTraP2, band interpolation and Boltzmann transport, 2 runs (15 atoms, 11 bands): 47 s (3,979 irreducible k-points) and 5.5 min (10,754 irreducible k-points) on 32 vCPUs.", "Together these used 19 vCPU-hours."]}}